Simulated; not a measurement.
{"formula": "Ti5Te8", "space_group": "C2/m", "property": "magnetic moments under pressure", "method": {"name": "r²SCAN+rVV10, from cells of slightly less and more volume with the shape and atoms relaxed, at 0 K", "program": "dft", "known_error": "In our tests of r²SCAN on three strongly magnetic metals, the net moment's fall with pressure was within 12% of the measured one in two of them, but three times too small in YFe₂, and in 29 crystals whose d ln m/d ln V was 1 or more, another meta-GGA found no magnetic order in half, and typically differed by a factor of two in the rest."}, "notes": ["The values leave out spin–orbit coupling.", "The remaining notes are on the crystal's structure and ground state.", "r²SCAN+rVV10 can give a metal moments that are too large, or that the real one lacks, and can choose the wrong order."], "values": {"log_moment_slope_with_log_volume": 2.41, "hydrostatic_bulk_modulus_GPa": 51.1}, "structure": {"cell": {"a": 12.683, "b": 7.847, "c": 9.167, "beta": 132.86}, "sites": [["Ti", "2a", 0, 0, 0], ["Ti", "4h", 0, 0.2846, 0.5], ["Ti", "4i", 0.2558, 0, 0.0218], ["Te", "4i", 0.0347, 0, 0.3351], ["Te", "4i", 0.4477, 0, 0.6748], ["Te", "8j", 0.2056, 0.2548, 0.1727]], "relaxed_in": "r²SCAN+rVV10", "starting_structure": "a calculated one from the Materials Project"}, "ground_state": {"method": "r²SCAN+rVV10", "program": "dft", "energy_above_hull_meV_per_atom": 0, "magnetic_order": "antiferromagnetic"}, "notes_on_the_results": {"notes": ["With 2% less and more volume (steps of 0.02 in ln V), and the shape and atoms relaxed, in the same magnetic order, the pressure changes by +1.08 and −0.97 GPa, which is a bulk modulus of 51.1 GPa. Each 1% of volume changes a by 0.36%, b by 0.33% and c by 0.31%, and the angles too.", "The integral of the spin density's size, which is 0.24 μB per atom, changes by −4.97% when squeezed and by +4.68% when stretched, so d ln m/d ln V is 2.41."]}, "run_times": {"this_property": ["r²SCAN+rVV10 relaxation in a fixed cell, 7 runs (26 atoms, 128 k-points, spin-polarised): from 76 s (1 step) to 3.4 min (4 steps) on 16 vCPUs (AMD EPYC), summing to 18 min."]}}